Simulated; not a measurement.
{"material": "amorphous Al₄₀Zr₃₆Ta₂₄ oxide", "family": "optical oxide films and glasses", "design": {"base": "Al", "second": "Zr", "second_percent": 36, "third": "Ta", "third_percent": 24, "fourth": null, "fourth_percent": 0}, "nominal_atomic_percent": {"Al": 13.7, "O": 65.75, "Ta": 8.22, "Zr": 12.33}, "method": "One cell of this glass, which learned potentials quenched from the melt and DFT then relaxed. One cell's values scatter about the glass's. Springs kept the hot anions from pairing. So fast a quench leaves more disorder than a real glass has, and the composition may really crystallise or unmix. VASP then calculated the cells in r²SCAN+rVV10 at one k-point, without spin. A cell counts as relaxed if no force is over 0.15 eV/Å. A learned potential proposes how the ions follow a strain or a field, and directions in which it slides are pinned. That can leave one cell's modulus a fifth too high. The moduli are Voigt's averages, an upper bound. Neighbours are counted within 1.32 times the cation's usual distance to its three nearest anions, and their means are over the cations. The mean bond length averages each kind of bond's median. The formation energy is from the elements' crystals and molecules, whose runs had their own cutoff and k-meshes, with no correction. The electrons' responses are plain r²SCAN's. The spectrum is of independent electrons on a finer mesh, with the empty bands raised by HSE06's shift. Tauc's line is fitted where α is 30,000 to 200,000 per cm, and no gap is given where it ends well below the cells' lowest transitions. The index is at 633 nm, from ε∞ in a finite field, with that spectrum's dispersion.", "check_against_measurements": {"summary": "Against measurements on dense films and bulk glasses of oxides and oxynitrides, this method's mean error, and its root-mean-square error in a change, were: density 1% low and 5% (45 cases); Young's modulus 18% low and 21% (29 cases); index 1% high and 3% (34 cases); dielectric constant κ 3% low and 37% (76 cases); Tauc gap 13% low and 23% (31 cases, and 1 with no value). Over amorphous materials of all sorts, they were 1% high and 2% for 50 bond lengths, and 1% high and 13% for 53 coordination numbers. No formation energy or thermal conductivity was compared.", "properties": {"density": {"bar": "met", "least_change_taken_as_resolved": "12%"}, "Young's modulus": {"bar": "missed, with an error in a change of 21% (23% among films), against a bar of 11% and 64% for predicting no change", "least_change_taken_as_resolved": "26%"}, "refractive index": {"bar": "missed, with an error in a change of 4.1% among films, against a bar of 3.5% and 19% for predicting no change", "least_change_taken_as_resolved": "7%"}, "dielectric constant κ": {"bar": "missed, with an error in a change of 37% (45% among films), against a bar of 15% and 90% for predicting no change", "least_change_taken_as_resolved": "57%"}, "Tauc gap": {"bar": "missed, with an error in a change of 23%, against a bar of 9% and 39% for predicting no change", "least_change_taken_as_resolved": "26%"}, "mean bond length": {"bar": "missed, with an error in a change of 2.7% among films, against a bar of 2% and 22% for predicting no change", "least_change_taken_as_resolved": "4%"}, "mean coordination number": {"bar": "missed, with an error in a change of 13% (15% among films), against a bar of 10% and 69% for predicting no change", "least_change_taken_as_resolved": "17%"}}}, "known_limit": "In the comparison with measurements, five of nine films with much La or Zr had a calculated κ of 1.6 to 1.8 times the measured one, though two of LaLuO₃ had a third too little. So a rise in κ that comes from adding either may not be real.", "atoms_in_the_cell": {"Al": 13, "O": 66, "Ta": 9, "Zr": 12}, "density_g_per_cm3": 5.427, "youngs_modulus_gpa": 111.397, "mean_coordination": 5.559, "mean_bond_length_angstrom": 1.981, "formation_energy_ev_per_atom": -3.274, "static_dielectric_constant": 15.512, "refractive_index": 1.967, "tauc_gap_ev": 4.928, "bulk_modulus_gpa": 70.451, "shear_modulus_gpa": 45.047, "electronic_dielectric_constant": 3.748, "hse06_gap_between_levels_at_gamma_ev": 4.807, "failures": [], "structure_from_the_learned_potential": {"cubic_cell_side_angstrom": 10.832, "positions_angstrom": {"Al": [[0.961, 10.072, 10.685], [3.551, 7.576, 6.806], [9.31, 4.511, 9.844], [2.663, 8.22, 4.119], [8.663, 6.074, 2.991], [4.748, 5.254, 8.822], [4.598, 5.869, 3.819], [1.724, 4.54, 4.147], [1.573, 9.497, 7.576], [0.205, 4.493, 1.576], [2.242, 1.222, 8.396], [6.848, 4.099, 4.626], [7.334, 6.903, 5.396]], "O": [[1.555, 5.106, 8.468], [6.029, 4.014, 8.726], [1.456, 0.176, 4.368], [0.95, 8.289, 0.015], [2.227, 7.951, 8.177], [1.164, 2.913, 3.632], [6.644, 3.807, 0.906], [0.24, 6.591, 6.915], [9.904, 9.696, 4.598], [6.27, 1.406, 7.782], [9.559, 4.809, 8.162], [3.889, 1.746, 1.799], [1.182, 2.611, 8.625], [8.04, 0.026, 6.501], [6.841, 8.038, 8.617], [3.682, 6.993, 4.866], [6.199, 5.78, 4.533], [8.348, 4.554, 3.759], [2.756, 7.805, 2.277], [2.413, 6.167, 10.718], [0.042, 0.779, 2.2], [7.919, 5.672, 10.06], [1.471, 5.325, 2.53], [7.413, 6.559, 1.89], [5.676, 3.263, 5.837], [5.96, 3.35, 3.291], [3.594, 4.433, 4.087], [10.277, 9.044, 2.02], [4.525, 9.113, 7.087], [8.327, 1.035, 1.672], [7.74, 9.415, 2.923], [2.177, 10.726, 1.022], [6.414, 8.427, 5.203], [2.341, 8.826, 5.905], [4.175, 8.877, 0.102], [4.267, 6.146, 7.475], [9.779, 7.477, 9.066], [5.125, 6.26, 10.303], [3.523, 1.605, 4.578], [10.735, 2.239, 6.143], [7.49, 5.817, 6.794], [1.096, 2.84, 0.855], [0.04, 4.983, 10.629], [2.192, 4.068, 5.998], [8.826, 7.062, 4.415], [10.802, 9.627, 6.825], [9.823, 3.326, 2.128], [5.581, 10.696, 1.879], [0.037, 4.768, 4.976], [9.573, 1.115, 4.266], [3.884, 9.598, 3.925], [8.458, 8.09, 6.701], [5.548, 0.03, 5.7], [5.772, 1.559, 10.622], [3.817, 3.904, 9.613], [9.104, 2.873, 10.292], [10.034, 6.056, 1.941], [10.394, 0.299, 10.551], [1.917, 0.379, 6.844], [4.834, 6.173, 2.0], [3.726, 2.178, 7.351], [0.91, 7.757, 3.994], [1.65, 10.429, 9.094], [6.815, 1.024, 3.954], [3.535, 1.264, 9.623], [8.083, 2.942, 5.53]], "Ta": [[8.208, 6.807, 8.242], [9.859, 1.752, 0.756], [7.0, 1.445, 5.945], [6.547, 5.569, 0.628], [3.804, 3.101, 5.624], [5.184, 2.362, 9.011], [3.721, 7.196, 0.729], [0.043, 0.38, 5.581], [9.334, 10.388, 2.89]], "Zr": [[0.35, 4.303, 7.016], [1.873, 3.832, 10.025], [9.816, 3.168, 4.207], [10.353, 7.863, 5.593], [6.012, 9.982, 3.703], [6.621, 9.311, 6.993], [0.855, 6.872, 9.149], [3.521, 10.579, 5.656], [1.988, 1.417, 2.611], [4.111, 0.132, 0.453], [6.166, 1.984, 1.991], [0.664, 7.442, 1.95]]}}, "structure_relaxed_by_dft": {"cubic_cell_side_angstrom": 10.811, "positions_angstrom": {"Al": [[0.988, 10.036, 10.672], [3.552, 7.572, 6.786], [9.271, 4.49, 9.821], [2.652, 8.218, 4.11], [8.628, 6.076, 2.978], [4.765, 5.243, 8.792], [4.586, 5.869, 3.802], [1.711, 4.535, 4.136], [1.577, 9.469, 7.564], [0.196, 4.483, 1.56], [2.249, 1.223, 8.374], [6.831, 4.109, 4.636], [7.312, 6.914, 5.395]], "O": [[1.557, 5.078, 8.443], [6.051, 4.004, 8.722], [1.447, 0.175, 4.365], [0.998, 8.253, 0.016], [2.236, 7.923, 8.163], [1.155, 2.908, 3.631], [6.639, 3.809, 0.944], [0.241, 6.575, 6.909], [9.895, 9.679, 4.594], [6.268, 1.353, 7.775], [9.535, 4.816, 8.148], [3.891, 1.744, 1.796], [1.176, 2.598, 8.617], [8.061, 0.03, 6.484], [6.808, 8.014, 8.607], [3.678, 6.992, 4.854], [6.184, 5.793, 4.52], [8.316, 4.547, 3.728], [2.745, 7.788, 2.275], [2.401, 6.094, 10.683], [0.043, 0.783, 2.204], [7.904, 5.665, 10.046], [1.46, 5.312, 2.519], [7.386, 6.588, 1.882], [5.674, 3.267, 5.863], [5.907, 3.349, 3.326], [3.576, 4.442, 4.077], [10.269, 9.037, 2.008], [4.507, 9.128, 7.078], [8.316, 1.017, 1.658], [7.729, 9.378, 2.925], [2.186, 10.694, 1.036], [6.382, 8.43, 5.22], [2.34, 8.818, 5.897], [4.153, 8.853, 0.083], [4.277, 6.14, 7.446], [9.756, 7.478, 9.049], [5.098, 6.241, 10.278], [3.518, 1.609, 4.547], [10.695, 2.25, 6.138], [7.486, 5.797, 6.765], [1.09, 2.831, 0.851], [0.027, 4.964, 10.593], [2.185, 4.045, 5.991], [8.8, 7.051, 4.407], [10.779, 9.591, 6.827], [9.795, 3.314, 2.112], [5.571, 10.669, 1.876], [0.032, 4.775, 4.956], [9.543, 1.114, 4.263], [3.872, 9.59, 3.925], [8.429, 8.08, 6.691], [5.544, 0.06, 5.681], [5.773, 1.552, 10.607], [3.823, 3.888, 9.545], [9.068, 2.852, 10.26], [9.999, 6.037, 1.93], [10.392, 0.271, 10.534], [1.89, 0.378, 6.83], [4.813, 6.165, 1.99], [3.726, 2.121, 7.314], [0.906, 7.742, 3.995], [1.683, 10.4, 9.082], [6.827, 1.024, 3.932], [3.529, 1.281, 9.617], [8.069, 2.961, 5.519]], "Ta": [[8.196, 6.783, 8.227], [9.85, 1.739, 0.738], [7.007, 1.444, 5.929], [6.524, 5.571, 0.637], [3.807, 3.103, 5.598], [5.187, 2.349, 8.989], [3.685, 7.171, 0.706], [0.034, 0.376, 5.59], [9.307, 10.381, 2.882]], "Zr": [[0.344, 4.274, 6.999], [1.884, 3.825, 10.009], [9.79, 3.17, 4.189], [10.324, 7.847, 5.584], [6.005, 9.957, 3.699], [6.61, 9.321, 7.023], [0.847, 6.842, 9.116], [3.512, 10.579, 5.654], [1.988, 1.408, 2.613], [4.121, 0.117, 0.444], [6.132, 1.994, 2.005], [0.651, 7.425, 1.955]]}}, "run_times": ["melt and quench on the learned potential PET-MAD-S 1.6 (with VASP's single points, to correct its pressure), 6 runs (99 to 102 atoms): 3,415 to 5,564 s each on 4 vCPUs (AMD EPYC, Intel Xeon).", "r²SCAN+rVV10 relaxation in VASP, 6 runs (99 to 102 atoms): 240 to 689 s each on 16 vCPUs (AMD EPYC).", "r²SCAN response to a field in VASP, 4 runs (99 to 102 atoms): 939 to 1,611 s each on 16 vCPUs (AMD EPYC, Intel Xeon).", "r²SCAN+rVV10 force constants in VASP, 4 runs (99 to 102 atoms): 398 to 575 s each on 16 vCPUs (AMD EPYC, Intel Xeon).", "r²SCAN+rVV10 elastic constants in VASP, 6 runs (99 to 102 atoms): 619 to 1,048 s each on 16 vCPUs (AMD EPYC, Intel Xeon).", "HSE06 levels in VASP, 4 runs (99 to 102 atoms): 143 to 210 s each on 16 vCPUs (AMD EPYC, Intel Xeon).", "r²SCAN optical spectrum in VASP, 4 runs (99 to 102 atoms): 437 to 616 s each on 16 vCPUs (AMD EPYC, Intel Xeon).", "r²SCAN response to a field in VASP (again, by damped steps, as the Born charges had missed their sum rule) (100 atoms): 1,950 s on 16 vCPUs (AMD EPYC)."]}